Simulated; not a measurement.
{"formula": "Nb3Mo3SnSi", "space_group": "R3", "property": "Bader charges", "method": {"name": "r²SCAN, with Bader's analysis of the density", "program": "our DFT code", "known_error": "In our tests on over 100 crystals, our DFT code's and VASP's mean charges of an element differed by 0.01 e in the median, and by about 0.3 e at most, in perchlorates, where our DFT code's match a calculation with all the electrons."}, "notes": ["A Bader charge is not an oxidation state: in a salt it's usually smaller, and in an alloy it also counts how the atoms share the space.", "Our own script averages the atoms' charges, and gives any maximum of the density on a bond between two like atoms of a non-metal or metalloid to those atoms.", "Electrons between the atoms, as in an electride, count as an atom's unless the density has a maximum there.", "The values leave out spin–orbit coupling.", "The remaining notes are on the crystal's structure and ground state.", "r²SCAN puts grey tin, the reference for Sn, about 0.1 eV per atom too far below white tin, the metal (against the real difference in Mehl et al., arXiv:2010.07168). So a metal's formation energy can be about 0.1 eV too high for each Sn atom, as our fit to measured intermetallics also finds, with a wide scatter. That changes its energy above the hull only where elemental Sn is a competing phase."], "structure": {"cell": {"a": 7.198, "c": 8.831}, "sites": [["Nb", "9b", 0.0047, 0.7513, 0], ["Mo", "9b", 0.0855, 0.4159, 0.1629], ["Sn", "3a", 0, 0, 0.7469], ["Si", "3a", 0, 0, 0.248]], "relaxed_in": "r²SCAN", "starting_structure": "a calculated one from the Materials Project"}, "values": {"mean_charges_e": {"Nb": 0.68, "Mo": -0.16, "Sn": -0.65, "Si": -0.9}, "mean_basin_volumes_Å3": {"Nb": 14.8, "Mo": 17.1, "Sn": 19.0, "Si": 17.3}}, "ground_state": {"method": "r²SCAN", "program": "our DFT code", "energy_above_hull_meV_per_atom": 41, "magnetic_order": "none"}, "run_times": {"this_property": ["Our DFT code, r²SCAN single point with Bader charges (8 atoms, 686 k-points): 55 s on 4 vCPUs (AMD EPYC)."]}}